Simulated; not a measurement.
{"formula": "CuSbO3F", "space_group": "P-1", "property": "magnetic ordering temperature, exchange couplings and magnons", "method": {"name": "r²SCAN+U (U = 3 eV on Cu) fit to collinear orders' energies, with a classical Monte Carlo", "program": "The DFT code and UppASD 6.0.2", "known_error": "Our tests had too few crystals with such spins to give its error."}, "notes": ["The couplings are from the energies of collinear orders, with the relaxed crystal held. 26 runs were made, in cells of up to 24 atoms. The k-meshes have 30 to 72 points.", "The magnons are from linear spin-wave theory without anisotropy.", "Without a U, this fit gave KCuF₃ five times its measured temperature, so with spins on Cu its temperatures may be far too high.", "The Curie–Weiss temperature is much rougher than an ordering temperature, and can have the wrong sign where couplings compete.", "A coupling's neighbours are the number of such pairs that an atom of its first site has, on average.", "With the same couplings, quantum spins S would have mean-field and Curie–Weiss temperatures (S + 1)/S times as large as these classical ones.", "With a U the couplings and magnons may still be too strong. Classical spins order too low, which can hide that in the temperature.", "The values leave out spin–orbit coupling.", "The remaining notes are on the crystal's structure and ground state.", "In our tests on ten oxides and oxychlorides of divalent Cu, the gap in r²SCAN with a U missed measured ones by 0.4 eV on average, and was from 1.0 too narrow to 0.4 too wide.", "r²SCAN+U can choose the wrong magnetic order, or give one to a crystal that really has none."], "structure": {"cell": {"a": 3.864, "b": 6.594, "c": 6.672, "alpha": 59.8, "beta": 83.83, "gamma": 80.41}, "sites": [["Cu", "2i", 0.2271, 0.3461, 0.2005], ["Sb", "2i", 0.2415, 0.1843, 0.7787], ["O", "2i", 0.1761, 0.4054, 0.8921], ["O", "2i", 0.2481, 0.9111, 0.1332], ["O", "2i", 0.2886, 0.368, 0.4598], ["F", "2i", 0.337, 0.8922, 0.7387]], "relaxed_in": "r²SCAN+U (U = 3 eV on Cu)", "starting_structure": "a calculated one from the Open Quantum Materials Database"}, "values": {"neel_temperature_K": 8.4, "mean_field_temperature_K": 29, "curie_weiss_temperature_K": -39, "model_keeps_the_order": true, "magnon_bandwidth_meV": 14, "fastest_magnon_speed_km_per_s": 6.8, "slowest_magnon_speed_km_per_s": 1.3, "mean_spins_with_what_they_induce_μB": {"Cu": 1.0}, "chief_couplings": [{"pair": "Cu–Cu", "distance_Å": 2.95, "neighbours": 1, "spins": "opposed", "J_meV": -5.29}, {"pair": "Cu–Cu", "distance_Å": 3.86, "neighbours": 2, "spins": "opposed", "J_meV": -0.03}, {"pair": "Cu–Cu", "distance_Å": 4.64, "neighbours": 1, "spins": "parallel", "J_meV": 0.35}, {"pair": "Cu–Cu", "distance_Å": 5.35, "neighbours": 1, "spins": "parallel", "J_meV": -1.65}, {"pair": "Cu–Cu", "distance_Å": 6.59, "neighbours": 2, "spins": "opposed", "J_meV": -0.07}, {"pair": "Cu–Cu", "distance_Å": 6.67, "neighbours": 2, "spins": "opposed", "J_meV": -1.62}]}, "ground_state": {"method": "r²SCAN+U", "program": "dft", "energy_above_hull_meV_per_atom": 125, "magnetic_order": "antiferromagnetic"}, "notes_on_the_results": {"notes": ["They are fitted to E = −Σ J e·e over pairs of unit vectors, so a positive J favours parallel spins. There are 15 couplings, out to 7.5 Å, which take in those of longer bonds. Of the couplings, 9 are too small to tell from none, and taken as none. The fit has no separate term for 5 bonds within that reach, the shortest at 6.07 Å, so their couplings are either missing or taken in by others. The fit misses the energies by 0.04 meV per spin, where those energies span 9.0 meV per spin.", "All of one atom's couplings add up to: Cu +7.45 meV. In such a sum each counts as positive where it favours this order. In the model, parallel spins lie 8.8 meV per spin above this order, with the structure held.", "In the model this order is stable against every small turn, so no spiral, canting or other order lies lower."]}, "run_times": {"this_property": ["r²SCAN+U single point, 24 runs (24 atoms, spin-polarised): from 6 s (36 k-points) to 31 s (48 k-points) on 16 vCPUs (AMD EPYC), summing to 5.4 min.", "r²SCAN+U single point, 2 runs (12 atoms, 72 k-points, spin-polarised): 19 to 27 s each on 4 vCPUs (AMD EPYC).", "UppASD, classical Heisenberg Monte Carlo temperature scan with the model's ground state and spin waves (4 spins and 18 couplings per cell, supercells of some thousands of spins): 35 s on 16 vCPUs (AMD EPYC).", "Together these used 99 vCPU-minutes."]}}